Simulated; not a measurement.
{"formula": "Tl2MnSb2S6", "space_group": "C2/m", "property": "Mössbauer parameters", "of": {"nucleus": "121Sb"}, "method": {"name": "r²SCAN+rVV10", "program": "dft", "known_error": "In our tests its isomer shifts missed 16 measured ones by 0.5 mm/s on average, and its quadrupole couplings missed 83 measured ones of various elements, three of them Sb's, by 10% in the median."}, "notes": ["The parameters are for atoms at rest. Velocities are for the γ ray of 37.13 keV. The coupling is eQVzz, for the ground level's tabulated quadrupole moment Q of −543 mb (Stone, IAEA, INDC(NDS)-0833, 2021).", "The hyperfine field rests on the calculated magnetic order, leaves out its orbital and dipolar parts, and isn't given as a value. At Sb in Pd₂MnSb it was 15% too large (Phys. Rev. C 13, OSTI 7362589).", "The isomer shift is against InSb, from the density at the nucleus by a straight line that is fitted to the measured shifts of 16 sites. In our tests that line put InSb itself at +0.47 mm/s, and not at zero. How well it ranks similar crystals hasn't been tested.", "Spin–orbit coupling is left out, which can move the gradients at and beside Tl and Sb. In our tests it moved some heavy elements' by next to nothing, and Bi's in Bi₂Se₃ by over half.", "The gradients are those of the magnetic state, whose order, uneven filling of the orbitals or slight distortion can give a site a gradient or an asymmetry that the structure's symmetry forbids.", "The remaining notes are on the crystal's structure and ground state.", "Without a U, r²SCAN+rVV10 can turn an insulating sulfide or selenide with moments into a metal, as r²SCAN did GaV₄S₈ in our tests, though most such metals had no gap in HSE06 either.", "r²SCAN+rVV10 can give a metal moments that are too large, or that the real one lacks, and can choose the wrong order."], "structure": {"cell": {"a": 6.568, "b": 11.21, "c": 7.691, "beta": 107.53}, "sites": [["Tl", "4g", 0, 0.1748, 0], ["Mn", "2c", 0, 0, 0.5], ["Sb", "4h", 0, 0.3341, 0.5], ["S", "4i", 0.2514, 0, 0.2948], ["S", "8j", 0.2231, 0.1535, 0.6934]], "relaxed_in": "r²SCAN+rVV10", "starting_structure": "a calculated one from the Alexandria database"}, "values": {"sites": {"Sb": {"isomer_shift_mm_per_s": -5.61, "quadrupole_coupling_mm_per_s": -0.95, "Vzz_1e21_V_per_m2": 2.16, "asymmetry": 0.43, "Vzz_axis": "at 78° to its shortest bond (to S)", "contact_hyperfine_field_T": null}}}, "ground_state": {"method": "r²SCAN+rVV10", "program": "dft", "energy_above_hull_meV_per_atom": 78, "magnetic_order": "ferromagnetic"}, "notes_on_the_results": {"notes": ["At Sb the calculation gives a contact hyperfine field of −218.8 T, counted as positive along the crystal's net spin moment.", "By Löwdin's projections, Sb's valence shell holds 1.79 s and 2.34 p electrons, of which the p orbital along the axis of Vzz holds 0.77 electrons, and the two across it 0.78 each on average. These counts move charge from anions to cations, so they compare only between sites with like neighbours, and to about 0.03 electron. In our tests an imbalance of under 0.2 electron followed the gradient poorly. In a few test crystals an s electron was worth about −19 mm/s of shift, and a p electron +1."]}, "run_times": {"this_property": ["r²SCAN+rVV10 single point with electric field gradients, 2 runs (11 atoms, spin-polarised): 41 s (360 k-points) and 87 s (672 k-points) on 16 vCPUs (Intel Xeon).", "r²SCAN+rVV10 single point (11 atoms, 360 k-points, spin-polarised): 32 s on 16 vCPUs (AMD EPYC).", "Together these used 43 vCPU-minutes."]}}